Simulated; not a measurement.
{"step": "CHNH2* → NH2* + CH*", "face": "MnP-type RhSi(011)", "about": "Part of a network of reactions for the thermal atomic layer deposition of RhSi on itself. The slab was cut from the crystal at rev-vdW-DF2's lattice (a = 5.570, b = 3.107, c = 6.393 Å), and is 7.0 Å thick, with its lowest 50% of atoms held and Si outermost. In rev-vdW-DF2 it had the lowest surface energy of 38 endings of 9 low-index faces that aren't polar, each in its smallest cell, at chemical potentials midway between those of the film's equilibria with its two neighbouring solids. In rev-vdW-DF2's tests of this slab with Cl, CO and an adatom, a finer k-mesh than the energies' moved an energy of adsorption by up to 0.02 eV (1.2%), and more held layers by 0.05 eV (3.8%), where the percentages are of those energies' mean size. The film is taken to be this form of the crystal, though it may grow in another, or be amorphous.", "method": "Plane-wave PAW DFT in our DFT code. rev-vdW-DF2 made the structures and vibrations, from starts that learned potentials proposed, and r²SCAN+rVV10, optB88-vdW and RPBE are single points on those structures. optB88-vdW is close kin to rev-vdW-DF2, so their agreement shows little, and RPBE has no dispersion, so it binds large fragments too weakly. A star marks what is adsorbed. Each fragment is alone in its cell on a clean face, where a film that grows is crowded and rough. Energies are electronic, with no zero-point energy unless they say so. The slab is Rh48Si48, with its lowest 48 atoms held, in a cell of 1.58 nm² by 22.5 Å, with a dipole correction. Its k-mesh is 2×2 shifted for structures and 2×2 shifted for energies, which are extrapolated from a Gaussian smearing of 0.2 eV. Each energy had a search for lower electronic states. rev-vdW-DF2's also tested for a magnet, and the other methods have spin only where it found one. Wavenumbers are with the slab held still, so by the reduced mass the stretch of a bond to one of its atoms is too low, by up to about half where that atom is much the lighter. Reactants and products are each at their lowest found, and apart, from runs that aren't among those timed here. Atoms count as bonded within 1.22 times the sum of their covalent radii plus 0.1 Å, and hollows of different stacking aren't told apart.", "search": "The learned potential PET-MAD began 18 scans and 40 guesses with the bonds half made, and refined the lowest, which it also tried at 24 other places. Another learned potential climbed from 32 copies of the lowest tops. DFT tried 4 of the lowest paths, and a lower one may exist. Moves between sites and conformers are taken to be faster than the step. One calculator jumped between all these structures, which is the likely cause of any warning on its trajectory's energy.", "known_errors": ["Against 15 barriers of small molecules on Ru, Rh, Ir and NiAl, derived from measurements (three are those of functionals that match molecular beams, one of them RPBE), the mean absolute error was 0.41 eV (46% of the mean size) in rev-vdW-DF2, 0.50 (55%) in r²SCAN+rVV10, 0.35 (39%) in optB88-vdW and 0.16 (18%) in RPBE. On average rev-vdW-DF2 put the 7 from the gas 0.56 eV (77%) too low, the 5 splittings on the surface 0.29 eV (31%) too low and the 3 recombinations 0.28 eV (22%) too high. In rev-vdW-DF2, 29 differences between them of over 0.2 eV (0.87 on average) were 58% off, and 86% had the right sign. So rev-vdW-DF2 missed our pass mark (0.2 eV and 25%, with differences under 50% off and 85% right in sign). RPBE met it. Trends between faces are barely tested. No measured case had a halogen, a precursor or a large ligand, or was on Mo or a silicide.", "A random 162 steps were searched again on PET-MAD alone, about three times as hard and from another seed. In rev-vdW-DF2 its top was over 0.1 eV lower (about 14% of a typical barrier) in 24, and that much higher in 11. Only 10 of the lower ones were converged saddles that lead to the products, and those were at most 0.5 eV lower.", "As a test of the program alone, VASP made r²SCAN+rVV10 single points on the same structures for 1099 steps of smaller fragments without spin. Its barriers differed from our DFT code's by a mean 0.004 eV (0.6% of their mean size), and by at most 0.03."], "outcome": "The top is a saddle that was converged on DFT's forces, with a negative curvature along its mode. DFT relaxations from its two sides gave the structures before and after it. Those could stop at 0.05 eV/Å, so either may be a shelf and no true minimum.", "top_above_the_reactants_eV": {"rev-vdW-DF2": 0.9, "r²SCAN+rVV10": 0.89, "optB88-vdW": 0.89, "RPBE": 0.99, "range": "0.10 eV, 11% of their mean size (0.01 eV without RPBE)"}, "reaction_energy_eV": {"rev-vdW-DF2": -0.07, "r²SCAN+rVV10": -0.2, "optB88-vdW": -0.04, "RPBE": -0.08, "range": "0.16 eV, of values near zero (0.16 eV without RPBE)", "signs": "agree"}, "rates": {"about": "By transition-state theory, at kT/h over the highest in free energy of the top and the two sides, with no tunnelling, diffusion or count of equivalent paths. Where two fragments meet, a constant is per site, and is to be multiplied by both coverages. The adsorbate's atoms vibrate harmonically on a rigid slab, with imaginary modes and those under 50 cm⁻¹ raised to that, which understates the entropy of what is loosely bound.", "°C": [200, 300, 400], "forward": {"rev-vdW-DF2_zero_point_change_to_the_top_eV": -0.09, "rev-vdW-DF2_prefactor_over_the_top_at_300_°C_per_s": "1.2e+12", "log10_rate_constant_per_s": {"rev-vdW-DF2": [3.5, 5.0, 6.1], "r²SCAN+rVV10": [3.6, 5.1, 6.2], "optB88-vdW": [3.6, 5.1, 6.2], "RPBE": [2.4, 4.2, 5.4], "range": [1.2, 0.9, 0.8], "range_without_RPBE": [0.1, 0.1, 0.1]}}, "backward": {"rev-vdW-DF2_zero_point_change_to_the_top_eV": 0.02, "rev-vdW-DF2_prefactor_over_the_top_at_300_°C_per_s": "1.5e+12", "log10_rate_constant_per_s": {"rev-vdW-DF2": [1.7, 3.5, 4.7], "r²SCAN+rVV10": [0.3, 2.4, 3.8], "optB88-vdW": [2.1, 3.9, 5.1], "RPBE": [0.5, 2.5, 3.9], "range": [1.8, 1.5, 1.3], "range_without_RPBE": [1.8, 1.5, 1.3]}}}, "in_rev-vdW-DF2": {"apart": {"CHNH2*": "C to 1 Si", "CH*": "C to 2 Rh and 2 Si", "NH2*": "N to 1 Si"}, "along_the_path": {"before": {"eV_against_the_top_on_the_structures_mesh": -0.86, "parting_C1–N3_Å": 1.52, "bonded": "C to 1 Rh and 1 Si; N to 1 Si"}, "top": {"eV_against_the_top_on_the_structures_mesh": 0.0, "parting_C1–N3_Å": 2.29, "bonded": "C to 1 Rh and 1 Si; N to 1 Si"}, "after": {"eV_against_the_top_on_the_structures_mesh": -0.86, "parting_C1–N3_Å": 2.97, "bonded": "C to 2 Rh and 1 Si; N to 1 Si"}}, "at_the_top": {"bonds_to_the_slab_Å": {"C1–Si(s)": [1.84], "C1–Rh(s)": [2.02], "N3–Si(s)": [1.8]}, "own_bonds_Å": {"C1–H2": 1.09, "N3–H4": 1.02, "N3–H5": 1.03}, "bader_charge_e": -1.29, "bader_charges_e": {"C1": -0.81, "H2": 0.09, "N3": -1.33, "H4": 0.38, "H5": 0.37}, "work_function_eV": {"clean": 4.84, "with_it": 4.41}, "d_band_centre_of_the_bonded_atoms_when_clean_eV": -2.05, "largest_move_of_a_slab_atom_Å": 0.25, "wavenumbers_cm-1": "306i 146 223 390 441 557 609 650 752 774 800 1495 3095 3347 3460", "structure_Å": "C1 0.00 0.00 1.07; H2 -0.39 0.55 1.93; N3 2.08 0.54 1.88; H4 2.45 -0.34 2.26; H5 2.10 1.27 2.60; Rh(s) 0.23 0.63 -0.83; Si(s) 0.01 -1.65 0.25; Si(s) 2.46 0.94 0.17"}}, "run_times": ["a search for a fragment's poses with the learned potential PET-MAD (101 atoms): 162 s on 16 vCPUs (AMD EPYC).", "a search for a step's saddles with the learned potential PET-MAD (101 atoms): 888 s on 16 vCPUs (AMD EPYC).", "rev-vdW-DF2 search for a saddle and its ends in our DFT code, with the learned potential PET-MAD choosing the steps, 2 runs (101 atoms): 811 to 2,688 s each on 16 vCPUs (AMD EPYC, Intel Xeon).", "rev-vdW-DF2 relaxation of a slab in our DFT code (96 atoms): 34 s on 16 vCPUs (AMD EPYC).", "rev-vdW-DF2 single point on a slab in our DFT code, with a search for lower electronic states, 3 runs (96 to 101 atoms): 20 to 649 s each on 16 vCPUs (AMD EPYC, Intel Xeon).", "r²SCAN+rVV10 single point on a slab in our DFT code, with a search for lower electronic states, 2 runs (96 to 101 atoms): 98 to 159 s each on 16 vCPUs (AMD EPYC).", "optB88-vdW single point on a slab in our DFT code, with a search for lower electronic states, 2 runs (96 to 101 atoms): 34 to 63 s each on 16 vCPUs (AMD EPYC).", "RPBE single point on a slab in our DFT code, with a search for lower electronic states, 2 runs (96 to 101 atoms): 19 to 26 s each on 16 vCPUs (AMD EPYC).", "searches for saddles and their ends with a learned potential, and not DFT (101 atoms): 32 s on one shared H100.", "rev-vdW-DF2 force constants of an adsorbate by finite differences in our DFT code (101 atoms): 770 s on 16 vCPUs (Intel Xeon)."]}